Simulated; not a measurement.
{"formula": "LiAl2(OH)6Cl", "space_group": "P6_3/mcm", "property": "refractive index and optical absorption", "method": {"name": "r²SCAN+rVV10 by independent particles, moved to HSE06's gap, without excitons, local fields, phonons or spin–orbit coupling", "program": "dft", "known_error": "In our tests on 54 crystals with direct gaps over 1.2 eV, it missed the refractive index measured below the gap by 3% on average, while Abbe numbers were about a quarter too high, and absorption near the edge was often only half the measured."}, "notes": ["Local fields would lower the index and the absorption most for light polarised perpendicular to its layers. In our tests on four layered semiconductors, that index less the one within the layers was 0.2 to 0.6 too high, so a large birefringence may be half the real one, and a small one many times too small or of the wrong sign.", "The onsets share the error of HSE06's gap. In our tests on 19 crystals other than halides to which it gave over 6 eV, HSE06 missed the measured gap, mostly an edge of absorption, by 0.65 eV on average, and was usually too narrow.", "The remaining notes are on the crystal's structure and ground state.", "The gap in r²SCAN+rVV10 is typically 20 to 30% too narrow, by our tests."], "values": {"refractive_index_at_long_wavelengths": 1.53, "electronic_permittivity": 2.35, "refractive_index_at_589_nm": 1.55, "refractive_index_at_589_nm_by_polarisation": {"across c": 1.53, "along c": 1.58}, "birefringence_at_long_wavelengths": 0.048, "birefringence_at_589_nm": 0.048, "abbe_number": 67, "onset_of_direct_absorption_at_1_per_μm_eV": 6.74, "onset_above_band_gap_eV": 0.07, "onset_of_direct_absorption_at_10_per_μm_eV": 7.33, "direct_absorption_at_589_nm_per_μm": 0, "efficiency_of_an_ideal_solar_cell_0.5_μm_thick_by_direct_absorption_percent": 0.0}, "structure": {"cell": {"a": 5.077, "c": 14.2}, "sites": [["Li", "2b", 0, 0, 0], ["Al", "4d", "1/3", "2/3", 0], ["O", "12k", 0.3656, 0, 0.0684], ["H", "12k", 0.3119, 0, 0.1338], ["Cl", "2a", 0, 0, 0.25]], "relaxed_in": "r²SCAN+rVV10", "starting_structure": "a calculated one from the Materials Project"}, "ground_state": {"method": "r²SCAN+rVV10", "program": "dft", "energy_above_hull_meV_per_atom": 0, "magnetic_order": "none"}, "notes_on_the_results": {"notes": ["Every transition is moved up by 1.01 eV, which makes the least direct gap 6.73 eV, as in HSE06. The band gap in HSE06 is 6.68 eV, and without phonons nothing is absorbed between the two.", "The transition across r²SCAN+rVV10's least direct gap, at Γ, is allowed: its Kane energy 2|p|²/m is 4.04 eV, as a mean over polarisations (4.8 across c and 2.6 along c). That is summed over the 3 transitions within about 0.03 eV of the lowest.", "The polarisations' onsets lie close together: their spread, from where one reaches 1 per μm to where all do, is 0.01 eV.", "Up to 14 eV, the mean ε₂, smoothed, has peaks of 0.94 at 8.8 eV and 3.0 at 11.2 eV."]}, "run_times": {"this_property": ["HSE06 single point with band energies (32 atoms, 32 k-points, bands at 2 k-points): 17 s on 16 vCPUs (AMD EPYC).", "r²SCAN+rVV10 single point with independent-particle optics, 2 runs (32 atoms, 72 k-points): 26 s (1 k-point for the optics, 57 empty bands) and 7.0 min (82 empty bands) on 4 vCPUs (AMD EPYC).", "Together these used 34 vCPU-minutes."]}}